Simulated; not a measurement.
{"series": "O replaced by 2 F, on bare α-MoO₃(010)", "what_changes": "the coverage", "about": "These values are gathered from the members' own records, and the series may have further members that aren't given here. A pair of members is compared in the methods that have both. The methods disagree on it if two put it in opposite orders, each by more than any stated margin, and it's otherwise too close to tell if one is within that margin. Signs are counted likewise. A percentage is null where the mean size is within the margin. Agreement between methods doesn't show that they're right.", "quantities": [{"quantity": "the mean energy of O(surface) + 2 HF(g) → 2 F(surface) + H₂O(g), in eV", "methods_and_checks": ["r²SCAN+rVV10, on the lowest structures that a search on learned potentials and DFT's relaxations found. A mean or a change counts from the starting surface. RPBE, rev-vdW-DF2 and HSE06 are single points on the r²SCAN+rVV10 structures and lattice, and of those only rev-vdW-DF2 has dispersion. The cell keeps the untreated lattice, so a modified layer can be strained. Energies have no zero-point, thermal or spin–orbit terms, and none is a barrier. These values haven't been checked against measurements."], "members": [{"member": "0.8 per nm², or 1/9 for each (1×1) cell of the unreconstructed face", "note": "Back bonds broken in the cell, besides those of the atoms that were exchanged: 0. Added atoms that lie beneath a neighbour: 1. Its own record lists a doubt.", "r²SCAN+rVV10": 0.0, "RPBE": 0.14, "rev-vdW-DF2": 0.14, "HSE06": 0.26}, {"member": "1.5 per nm², or 2/9 for each (1×1) cell of the unreconstructed face", "note": "Back bonds broken in the cell, besides those of the atoms that were exchanged: 0. Added atoms that lie beneath a neighbour: 0. Added atoms that lie within the surface, under atoms that they aren't bonded to: 2. Atoms other than H, N, O, S and halogens that lie over 1.2 Å from the starting places that they best match: 1 Mo (up to 1.6 Å). Its own record lists a doubt.", "r²SCAN+rVV10": -0.32, "RPBE": -0.1, "rev-vdW-DF2": -0.19, "HSE06": -0.05}, {"member": "3.1 per nm², or 4/9 for each (1×1) cell of the unreconstructed face", "note": "Back bonds broken in the cell, besides those of the atoms that were exchanged: 0. Added atoms that lie beneath a neighbour: 1. Atoms other than H, N, O, S and halogens that lie over 1.2 Å from the starting places that they best match: 2 Mo (up to 5.9 Å; 1 lifted by over 1.5 Å, and at most 3.5). Its own record lists a doubt.", "r²SCAN+rVV10": -0.45, "RPBE": -0.41, "rev-vdW-DF2": -0.35, "HSE06": -0.32}, {"member": "5.4 per nm², or 7/9 for each (1×1) cell of the unreconstructed face", "note": "Back bonds broken in the cell, besides those of the atoms that were exchanged: 2. Added atoms that lie beneath a neighbour: 4. Atoms other than H, N, O, S and halogens that lie over 1.2 Å from the starting places that they best match: 3 Mo (up to 3.6 Å; 2 lifted by over 1.5 Å, and at most 3.1). New bonds among the surface's own atoms: 1 Mo–O.", "r²SCAN+rVV10": -0.47, "RPBE": -0.41, "rev-vdW-DF2": -0.35, "HSE06": -0.33}, {"member": "7.0 per nm², or 1 for each (1×1) cell of the unreconstructed face", "note": "Back bonds broken in the cell, besides those of the atoms that were exchanged: 6. Added atoms that lie beneath a neighbour: 3. Atoms other than H, N, O, S and halogens that lie over 1.2 Å from the starting places that they best match: 6 Mo (up to 4.2 Å; 3 lifted by over 1.5 Å, and at most 4.1). The added atoms have parted a group of 9 of its own atoms from the rest, so which atom came from where is unsure.", "r²SCAN+rVV10": -0.47, "RPBE": -0.63, "rev-vdW-DF2": -0.39, "HSE06": -0.44}, {"member": "10.8 per nm², or 14/9 for each (1×1) cell of the unreconstructed face", "note": "Back bonds broken in the cell, besides those of the atoms that were exchanged: 2. Added atoms that lie beneath a neighbour: 9. Atoms other than H, N, O, S and halogens that lie over 1.2 Å from the starting places that they best match: 6 Mo (up to 5.6 Å; 3 lifted by over 1.5 Å, and at most 5.2).", "r²SCAN+rVV10": -0.5, "RPBE": -0.47, "rev-vdW-DF2": -0.39, "HSE06": -0.39}], "agreement": {"margin": 0.03, "all methods": {"on_each_member's_sign": {"agree": 5, "disagree": 0, "too_close_to_tell": 1}, "on_each_pair's_order": {"agree": 10, "disagree": 0, "too_close_to_tell": 5}}, "RPBE against r²SCAN+rVV10": {"on_each_member's_sign": {"agree": 5, "disagree": 0, "too_close_to_tell": 1}, "on_each_pair's_order": {"agree": 10, "disagree": 0, "too_close_to_tell": 5}, "mean_difference": 0.055, "mean_absolute_difference_as_percent_of_the_mean_size": 29.4, "mean_absolute_difference_in_changes_between_members_as_percent_of_their_mean_size": 75.8}, "rev-vdW-DF2 against r²SCAN+rVV10": {"on_each_member's_sign": {"agree": 5, "disagree": 0, "too_close_to_tell": 1}, "on_each_pair's_order": {"agree": 10, "disagree": 0, "too_close_to_tell": 5}, "mean_difference": 0.113, "mean_absolute_difference_as_percent_of_the_mean_size": 30.8, "mean_absolute_difference_in_changes_between_members_as_percent_of_their_mean_size": 13.5}, "HSE06 against r²SCAN+rVV10": {"on_each_member's_sign": {"agree": 5, "disagree": 0, "too_close_to_tell": 1}, "on_each_pair's_order": {"agree": 10, "disagree": 0, "too_close_to_tell": 5}, "mean_difference": 0.157, "mean_absolute_difference_as_percent_of_the_mean_size": 42.5, "mean_absolute_difference_in_changes_between_members_as_percent_of_their_mean_size": 55.9}}}, {"quantity": "the rise of the vacuum level over the slab's inside, in eV", "methods_and_checks": ["r²SCAN+rVV10, on the lowest structures that a search on learned potentials and DFT's relaxations found. A mean or a change counts from the starting surface. RPBE, rev-vdW-DF2 and HSE06 are single points on the r²SCAN+rVV10 structures and lattice, and of those only rev-vdW-DF2 has dispersion. The cell keeps the untreated lattice, so a modified layer can be strained. Energies have no zero-point, thermal or spin–orbit terms, and none is a barrier. These values haven't been checked against measurements. A rebuilt layer's shift of levels depends on the structure that its search ended in, which all the methods share. In 76 such layers a second search moved it by a mean 22% (0.24 eV) in r²SCAN+rVV10, and by up to 2 eV, with a change of sign. It moved 78 plain overlayers' shifts by a mean 4%, and seven of those by 0.05 to 0.5 eV."], "members": [{"member": "0.8 per nm², or 1/9 for each (1×1) cell of the unreconstructed face", "note": "Its own record lists a doubt.", "r²SCAN+rVV10": -0.05, "RPBE": -0.05, "rev-vdW-DF2": -0.05, "HSE06": -0.05}, {"member": "1.5 per nm², or 2/9 for each (1×1) cell of the unreconstructed face", "note": "Its own record lists a doubt.", "r²SCAN+rVV10": -0.08, "RPBE": -0.08, "rev-vdW-DF2": -0.08, "HSE06": -0.08}, {"member": "3.1 per nm², or 4/9 for each (1×1) cell of the unreconstructed face", "note": "Its own record lists a doubt.", "r²SCAN+rVV10": -0.25, "RPBE": -0.24, "rev-vdW-DF2": -0.24, "HSE06": -0.23}, {"member": "5.4 per nm², or 7/9 for each (1×1) cell of the unreconstructed face", "r²SCAN+rVV10": 0.03, "RPBE": 0.05, "rev-vdW-DF2": 0.04, "HSE06": 0.05}, {"member": "7.0 per nm², or 1 for each (1×1) cell of the unreconstructed face", "r²SCAN+rVV10": -1.8, "RPBE": -1.71, "rev-vdW-DF2": -1.73, "HSE06": -1.85}, {"member": "10.8 per nm², or 14/9 for each (1×1) cell of the unreconstructed face", "r²SCAN+rVV10": -1.46, "RPBE": -1.38, "rev-vdW-DF2": -1.39, "HSE06": -1.45}], "agreement": {"margin": 0.03, "all methods": {"on_each_member's_sign": {"agree": 5, "disagree": 0, "too_close_to_tell": 1}, "on_each_pair's_order": {"agree": 14, "disagree": 0, "too_close_to_tell": 1}}, "RPBE against r²SCAN+rVV10": {"on_each_member's_sign": {"agree": 5, "disagree": 0, "too_close_to_tell": 1}, "on_each_pair's_order": {"agree": 14, "disagree": 0, "too_close_to_tell": 1}, "mean_difference": 0.0333, "mean_absolute_difference_as_percent_of_the_mean_size": 5.4, "mean_absolute_difference_in_changes_between_members_as_percent_of_their_mean_size": 5.2}, "rev-vdW-DF2 against r²SCAN+rVV10": {"on_each_member's_sign": {"agree": 5, "disagree": 0, "too_close_to_tell": 1}, "on_each_pair's_order": {"agree": 14, "disagree": 0, "too_close_to_tell": 1}, "mean_difference": 0.0267, "mean_absolute_difference_as_percent_of_the_mean_size": 4.4, "mean_absolute_difference_in_changes_between_members_as_percent_of_their_mean_size": 4.1}, "HSE06 against r²SCAN+rVV10": {"on_each_member's_sign": {"agree": 5, "disagree": 0, "too_close_to_tell": 1}, "on_each_pair's_order": {"agree": 14, "disagree": 0, "too_close_to_tell": 1}, "mean_difference": 0.0, "mean_absolute_difference_as_percent_of_the_mean_size": 2.7, "mean_absolute_difference_in_changes_between_members_as_percent_of_their_mean_size": 3.1}}}, {"quantity": "the mean energy of O(surface) + 2 HF(g) → 2 F(surface) + H₂O(g), with the RPA, in eV", "methods_and_checks": ["r²SCAN+rVV10, as for the other mean energy. The RPA is exact exchange and the random-phase approximation's correlation on PBEsol's orbitals, in the DFT code, as single points without spin on the r²SCAN+rVV10 structures, and rSE adds renormalised single excitations. The slabs have one shifted k-point, or 2×2 where that needed a large correction, and 10 Å or more of vacuum, and the response a cutoff of 200 eV, with the DFT code's own corrections for the mesh and that cutoff. A 2×2 mesh moved three such energies by at most 2%, and six with large corrections by 1 to 22% (about 0.02 eV at most). 400 eV moved three on Si(100) by about 1%. These values haven't been checked against measurements."], "members": [{"member": "0.8 per nm², or 1/9 for each (1×1) cell of the unreconstructed face", "note": "rSE may overbind on a metal with an empty d shell: against 13 measured adsorptions on TiO₂ it did so by a mean 29% (0.23 eV), where the plain RPA erred by 8%. Its own record lists a doubt.", "r²SCAN+rVV10": 0.0, "RPA": 0.32, "RPA+rSE": -0.0}, {"member": "1.5 per nm², or 2/9 for each (1×1) cell of the unreconstructed face", "note": "rSE may overbind on a metal with an empty d shell: against 13 measured adsorptions on TiO₂ it did so by a mean 29% (0.23 eV), where the plain RPA erred by 8%. Its own record lists a doubt.", "r²SCAN+rVV10": -0.32, "RPA": 0.17, "RPA+rSE": -0.41}, {"member": "3.1 per nm², or 4/9 for each (1×1) cell of the unreconstructed face", "note": "rSE may overbind on a metal with an empty d shell: against 13 measured adsorptions on TiO₂ it did so by a mean 29% (0.23 eV), where the plain RPA erred by 8%. Its own record lists a doubt.", "r²SCAN+rVV10": -0.45, "RPA": -0.02, "RPA+rSE": -0.5}, {"member": "5.4 per nm², or 7/9 for each (1×1) cell of the unreconstructed face", "note": "rSE may overbind on a metal with an empty d shell: against 13 measured adsorptions on TiO₂ it did so by a mean 29% (0.23 eV), where the plain RPA erred by 8%.", "r²SCAN+rVV10": -0.47, "RPA": -0.1, "RPA+rSE": -0.5}, {"member": "7.0 per nm², or 1 for each (1×1) cell of the unreconstructed face", "note": "rSE may overbind on a metal with an empty d shell: against 13 measured adsorptions on TiO₂ it did so by a mean 29% (0.23 eV), where the plain RPA erred by 8%.", "r²SCAN+rVV10": -0.47, "RPA": -0.14, "RPA+rSE": -0.5}, {"member": "10.8 per nm², or 14/9 for each (1×1) cell of the unreconstructed face", "note": "rSE may overbind on a metal with an empty d shell: against 13 measured adsorptions on TiO₂ it did so by a mean 29% (0.23 eV), where the plain RPA erred by 8%.", "r²SCAN+rVV10": -0.5, "RPA": -0.13, "RPA+rSE": -0.55}], "agreement": {"margin": 0.03, "all methods": {"on_each_member's_sign": {"agree": 3, "disagree": 1, "too_close_to_tell": 2}, "on_each_pair's_order": {"agree": 10, "disagree": 0, "too_close_to_tell": 5}}, "RPA against r²SCAN+rVV10": {"on_each_member's_sign": {"agree": 3, "disagree": 1, "too_close_to_tell": 2}, "on_each_pair's_order": {"agree": 10, "disagree": 0, "too_close_to_tell": 5}, "mean_difference": 0.385, "mean_absolute_difference_as_percent_of_the_mean_size": 104.5, "mean_absolute_difference_in_changes_between_members_as_percent_of_their_mean_size": 38.7}, "RPA+rSE against r²SCAN+rVV10": {"on_each_member's_sign": {"agree": 5, "disagree": 0, "too_close_to_tell": 1}, "on_each_pair's_order": {"agree": 10, "disagree": 0, "too_close_to_tell": 5}, "mean_difference": -0.0417, "mean_absolute_difference_as_percent_of_the_mean_size": 11.3, "mean_absolute_difference_in_changes_between_members_as_percent_of_their_mean_size": 17.8}}}]}